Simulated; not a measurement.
{"formula": "FrMoF4", "space_group": "P4/mbm", "property": "magnetic ground state among collinear orders", "method": {"name": "r²SCAN+U (U = 2.7 eV on Mo)", "program": "dft", "known_error": "On oxides and halides with a U in our tests, it told rightly whether a magnet has a net moment or is an antiferromagnet in 158 of 184, missed measured ordered moments by 0.3 μB on average, and gave an order to 10 of 11 that really have none."}, "notes": ["The moments are spins alone, and a site's is that within a sphere whose radius is about 0.4 of its atom's shortest bond. That holds only a third to three quarters of a 4d or 5d ion's spin.", "A label such as F1 counts that element's sites, in the structure's order.", "The values with spin–orbit coupling rest on a further run, with no atom moved and the spins started along c. All the others leave it out.", "Nearly all the compounds of Fr from which the hull is built are copies of like elements' compounds, so a missing competing phase is likelier than usual.", "The gap in r²SCAN+U may be too narrow, but a U on Mo or W can also open a gap in a crystal that is really a metal."], "caution": "Some of these results are doubtful; see the notes after them.", "structure": {"cell": {"a": 5.702, "c": 6.933}, "sites": [["Fr", "2c", 0, 0.5, 0.5], ["Mo", "2a", 0, 0, 0], ["F", "4e", 0, 0, 0.2933], ["F", "4g", 0.1853, 0.6853, 0]], "relaxed_in": "r²SCAN+U (U = 2.7 eV on Mo)", "starting_structure": "a guess, made by putting other elements into another crystal's structure, with its cell estimated from like compounds, by learned potentials and a fit to DFT's volumes"}, "values": {"magnetic_order": "antiferromagnetic", "kind_of_order_is_decided_in_this_method": true, "net_moment_μB_per_formula_unit": 0.0, "site_moments_μB": {"Mo": [1.71, -1.71], "F1": [0.04, -0.04]}, "with_spin_orbit": {"sizes_of_spin_moments_μB": {"Mo": 1.7}}, "without_it_on_the_same_k_points": {"sizes_of_spin_moments_μB": {"Mo": 1.71}}, "list_of_orders": [{"order": "spins opposed in all of the Mo–Mo pairs at 4.02 Å, none at 5.69 Å and all at 6.94 Å", "energy_meV_per_magnetic_atom": -16.4}, {"order": "the ground state's order (spins opposed in all of the Mo–Mo pairs at 4.02 Å, none at 5.69 Å and none at 6.94 Å)", "energy_meV_per_magnetic_atom": -16.4}, {"order": "spins opposed in half of the Mo–Mo pairs at 4.02 Å, all at 5.69 Å and none at 6.94 Å", "energy_meV_per_magnetic_atom": -8.0}, {"order": "spins opposed in half of the Mo–Mo pairs at 4.02 Å, all at 5.69 Å and all at 6.94 Å", "energy_meV_per_magnetic_atom": -7.9}, {"order": "parallel spins", "energy_meV_per_magnetic_atom": 0}]}, "ground_state": {"method": "r²SCAN+U", "program": "dft", "energy_above_hull_meV_per_atom": 0}, "notes_on_the_results": {"notes": ["By their coarse meshes of k-points, the list's energies can be several meV off.", "The crystal's relaxation began in space group P2_1/c with 12 atoms in the primitive cell, and ended within 0.03 Å of the higher symmetry of space group P4/mbm.", "Spins are opposed in all of the Mo–Mo pairs at 4.03 Å and in none at 5.70 Å. The spins form alternating (010) layers, 2.9 Å apart. The pairs that F bridges at over 140° are Mo–F–Mo at 4.03 Å (151°), all opposed.", "This is the lowest state found from nine collinear starts. The list's distances and energies, per Mo, are from rougher runs with fewer k-points, on the structure relaxed from parallel spins. With the two compared states relaxed and with the full k-points, this state lies 18.2 meV per Mo below parallel spins. The list leaves out further states, from −7.9 up."]}}